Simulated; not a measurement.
{"formula": "YMg2Cu9", "space_group": "P6_3/mmc", "property": "phonon spectrum", "method": {"name": "harmonic phonons by finite displacements in r²SCAN", "program": "The DFT code for the forces and phonopy 4.13 for the interpolation, with our own scripts for the force constants and sums", "known_error": "In our tests on crystals that r²SCAN makes metals without moments, the entropy at 298 K was typically 2% from the measured one and at worst 13% too low (13 crystals), the highest optical frequency at Γ, without any longitudinal shift, typically 4% and at worst 14% (14), and the zone's boundary wasn't tested."}, "notes": ["The force constants are from frozen waves at 4 distinct wavevectors, on a superlattice that is at least 9 Å across. One 10.5 Å across wasn't run, since it might have passed our limits on one calculation's memory, time or number of runs. The softest waves were calculated again with more k-points.", "The electrons are smeared by 0.15 eV, which weakens any anomaly that comes from the Fermi surface.", "On a superlattice under 10 Å across the displacements may be off by 5% or more, since it has few of the long waves on which they rest.", "The sums over the modes are given whether or not the crystal survives to each temperature, and leave out anharmonicity, thermal expansion and the electrons' part.", "The k-points can move a metal's low modes far: in our tests a denser mesh raised one by half in one metal, and made a large imaginary one real in another.", "An instability that the Fermi surface causes between the calculated wavevectors could be missed, as could a weak one to a uniform strain.", "The Debye temperature is that of a Debye spectrum with the same mean frequency, and can lie far from the usual one, which rests on the sound waves.", "The dispersion's lines are in the reciprocal axes of the conventional cell, and run from Γ up to the wave that doubles the primitive cell. A point with * is interpolated, which is least sure for the lowest branches, and can make a real mode imaginary. On a superlattice under 10 Å across, a low mode with * can be off by half or more, as one was in our test of HfVGe."], "values": {"has_imaginary_modes": false, "highest_frequency_cm-1": 300, "optical_frequencies_at_gamma_cm-1": [47, 47, 56, 56, 85, 89, 89, 90, 92, 92, 100, 106, 106, 108, 108, 109, 109, 110, 110, 120, 121, 121, 123, 123, 142, 142, 161, 161, 168, 168, 168, 168, 168, 174, 174, 174, 174, 174, 182, 182, 186, 190, 190, 191, 191, 195, 195, 197, 203, 209, 209, 211, 211, 211, 213, 218, 218, 220, 233, 248, 250, 250, 250, 251, 251, 276, 289, 291, 300], "frequencies_at_zone_boundary_cm-1": {"A": [26, 26, 26, 26, 54, 54, 73, 73, 73, 73, 91, 91, 106, 106, 106, 106, 107, 107, 110, 110, 110, 110, 110, 110, 135, 135, 135, 135, 152, 152, 166, 166, 166, 166, 169, 169, 169, 169, 179, 179, 179, 179, 180, 180, 191, 191, 191, 191, 201, 201, 201, 201, 201, 201, 211, 211, 216, 216, 216, 216, 228, 228, 249, 249, 250, 250, 250, 250, 280, 280, 297, 297], "M": [70, 72, 77, 79, 85, 85, 88, 89, 94, 98, 106, 107, 108, 114, 118, 119, 120, 121, 123, 127, 130, 132, 133, 139, 140, 142, 142, 143, 145, 147, 148, 152, 155, 158, 161, 163, 173, 174, 174, 175, 179, 182, 182, 183, 184, 187, 188, 189, 192, 192, 193, 200, 202, 203, 206, 208, 213, 216, 225, 229, 241, 242, 243, 246, 247, 251, 254, 257, 257, 268, 274, 279], "L": [71, 71, 79, 79, 87, 87, 90, 90, 92, 92, 103, 103, 119, 119, 120, 120, 122, 122, 124, 124, 125, 125, 137, 137, 142, 142, 143, 143, 144, 144, 154, 154, 155, 155, 160, 160, 173, 173, 175, 175, 181, 181, 185, 185, 185, 185, 190, 190, 191, 191, 194, 194, 204, 204, 208, 208, 215, 215, 227, 227, 241, 241, 245, 245, 247, 247, 257, 257, 262, 262, 277, 277]}, "dispersion_cm-1": {"(ζ, 0, 0)": {"ζ = 0": [0, 0, 0, 47, 47, 56, 56, 85, 89, 89, 90, 92, 92, 100, 106, 106, 108, 108, 109, 109, 110, 110, 120, 121, 121, 123, 123, 142, 142, 161, 161, 168, 168, 168, 168, 168, 174, 174, 174, 174, 174, 182, 182, 186, 190, 190, 191, 191, 195, 195, 197, 203, 209, 209, 211, 211, 211, 213, 218, 218, 220, 233, 248, 250, 251, 251, 251, 251, 276, 289, 291, 300], "ζ = 1/4*": [46, 50, 60, 70, 72, 76, 85, 89, 91, 95, 95, 97, 98, 106, 110, 112, 112, 112, 114, 119, 119, 119, 122, 125, 132, 135, 139, 147, 148, 148, 158, 161, 161, 162, 165, 166, 167, 172, 173, 178, 178, 178, 181, 186, 187, 188, 189, 191, 191, 192, 196, 203, 205, 208, 208, 211, 213, 214, 222, 222, 232, 233, 244, 246, 250, 252, 254, 254, 266, 281, 283, 292], "ζ = 1/2": [70, 72, 77, 79, 85, 85, 88, 89, 94, 98, 106, 107, 108, 114, 118, 119, 120, 121, 123, 127, 130, 132, 133, 139, 140, 142, 142, 143, 145, 147, 148, 152, 155, 158, 161, 163, 173, 174, 174, 175, 179, 182, 182, 183, 184, 187, 188, 189, 192, 192, 193, 200, 202, 203, 206, 208, 213, 216, 225, 229, 241, 242, 243, 246, 247, 251, 254, 257, 257, 268, 274, 279]}, "(ζ, ζ, 0)": {"ζ = 0": [0, 0, 0, 47, 47, 56, 56, 85, 89, 89, 90, 92, 92, 100, 106, 106, 108, 108, 109, 109, 110, 110, 120, 121, 121, 123, 123, 142, 142, 161, 161, 168, 168, 168, 168, 168, 174, 174, 174, 174, 174, 182, 182, 186, 190, 190, 191, 191, 195, 195, 197, 203, 209, 209, 211, 211, 211, 213, 218, 218, 220, 233, 248, 250, 251, 251, 251, 251, 276, 289, 291, 300], "ζ = 1/3*": [85, 89, 89, 94, 94, 94, 94, 99, 102, 103, 103, 106, 110, 113, 113, 114, 114, 116, 121, 121, 121, 126, 129, 139, 139, 141, 141, 146, 146, 147, 147, 152, 153, 153, 158, 158, 169, 169, 174, 177, 177, 183, 183, 186, 190, 190, 192, 193, 193, 197, 197, 201, 202, 202, 203, 203, 212, 231, 236, 236, 239, 239, 239, 241, 241, 246, 258, 258, 264, 264, 268, 270], "ζ = 1/2": [70, 72, 77, 79, 85, 85, 88, 89, 94, 98, 106, 107, 108, 114, 118, 119, 120, 121, 123, 127, 130, 132, 133, 139, 140, 142, 142, 143, 145, 147, 148, 152, 155, 158, 161, 163, 173, 174, 174, 175, 179, 182, 182, 183, 184, 187, 188, 189, 192, 192, 193, 200, 202, 203, 206, 208, 213, 216, 225, 229, 241, 242, 243, 246, 247, 251, 254, 257, 257, 268, 274, 279]}, "(0, 0, ζ)": {"ζ = 0": [0, 0, 0, 47, 47, 56, 56, 85, 89, 89, 90, 92, 92, 100, 106, 106, 108, 108, 109, 109, 110, 110, 120, 121, 121, 123, 123, 142, 142, 161, 161, 168, 168, 168, 168, 168, 174, 174, 174, 174, 174, 182, 182, 186, 190, 190, 191, 191, 195, 195, 197, 203, 209, 209, 211, 211, 211, 213, 218, 218, 220, 233, 248, 250, 251, 251, 251, 251, 276, 289, 291, 300], "ζ = 1/4*": [13, 13, 27, 38, 38, 63, 63, 77, 82, 82, 91, 92, 99, 99, 107, 107, 108, 108, 109, 109, 110, 110, 115, 115, 129, 129, 134, 140, 140, 163, 163, 165, 167, 167, 168, 168, 171, 171, 174, 176, 176, 181, 181, 184, 190, 190, 191, 191, 196, 196, 198, 203, 205, 205, 210, 212, 214, 214, 218, 218, 223, 231, 248, 250, 250, 250, 250, 250, 277, 285, 294, 300], "ζ = 1/2": [26, 26, 26, 26, 54, 54, 73, 73, 73, 73, 91, 91, 106, 106, 106, 106, 107, 107, 110, 110, 110, 110, 110, 110, 135, 135, 135, 135, 152, 152, 166, 166, 166, 166, 169, 169, 169, 169, 179, 179, 179, 179, 180, 180, 191, 191, 191, 191, 201, 201, 201, 201, 201, 201, 211, 211, 216, 216, 216, 216, 228, 228, 249, 249, 250, 250, 250, 250, 280, 280, 297, 297]}}, "density_of_states": {"bin_width_cm-1": 20, "percent_of_modes": [0, 0, 1, 4, 10, 12, 9, 11, 11, 14, 9, 5, 9, 3, 2, 0]}, "mean_frequency_cm-1": 166, "mean_frequency_by_element_cm-1": {"Y": 124, "Mg": 208, "Cu": 161}, "debye_temperature_of_the_mean_frequency_K": 318, "widest_gap_cm-1": 0, "zero_point_energy_meV_per_atom": 30.9, "vibrational_free_energy_meV_per_atom": {"50 K": 30, "100 K": 27, "200 K": 9, "298 K": -20, "600 K": -153, "1000 K": -388}, "vibrational_entropy_J_per_K_mol_atoms": {"50 K": 2.7, "100 K": 10.5, "200 K": 23.9, "298 K": 33.0, "600 K": 49.9, "1000 K": 62.5}, "isochoric_heat_capacity_J_per_K_mol_atoms": {"50 K": 6.6, "100 K": 15.8, "200 K": 22.0, "298 K": 23.5, "600 K": 24.6, "1000 K": 24.8}, "isochoric_specific_heat_at_298_K_J_per_g_K": 0.398, "mean_on_site_force_constant_N_per_m": {"Y": 91, "Mg": 64, "Cu": 110}, "rms_displacement_along_one_axis_at_298_K_Å": {"Y": 0.092, "Mg": 0.097, "Cu": 0.087}, "rms_displacement_along_one_axis_at_0_K_Å": {"Y": 0.042, "Mg": 0.06, "Cu": 0.044}, "rms_displacement_by_axis_at_298_K_Å": {"Y": {"c": 0.104, "perpendicular to c": 0.085}, "Mg": {"c": 0.097, "perpendicular to c": 0.097}, "Cu": {"c": 0.081, "perpendicular to c": 0.09}}}, "measured": ["Measured: Debye temperature 320 K (calorimetric, linear fit of C/T against T^2 below 9 K)."], "structure": {"cell": {"a": 4.965, "c": 16.014}, "sites": [["Y", "2c", "1/3", "2/3", 0.25], ["Mg", "4f", "1/3", "2/3", 0.0324], ["Cu", "2a", 0, 0, 0], ["Cu", "2b", 0, 0, 0.25], ["Cu", "2d", "1/3", "2/3", 0.75], ["Cu", "12k", 0.1678, 0.3356, 0.6234]], "relaxed_in": "r²SCAN", "starting_structure": "a calculated one from the Materials Project"}, "ground_state": {"method": "r²SCAN", "program": "dft", "energy_above_hull_meV_per_atom": 0, "magnetic_order": "none"}, "notes_on_the_results": {"notes": ["The zone's boundary is listed only where a wave doubles the cell. The softest mode there has 80% of its kinetic energy on Cu and 13% on Y, and moves the atoms mostly perpendicular to c.", "The spectrum has no gap wider than 6 cm⁻¹."]}, "run_times": {"this_property": ["r²SCAN single point, 49 runs: from 26 s (24 atoms, 576 k-points) to 26 min (48 atoms, 200 k-points) on 16 vCPUs, summing to 5.1 h.", "phonopy, phonon spectrum and thermal properties from given force constants (24 atoms): 2 s on 4 vCPUs (Intel Xeon).", "phonopy, phonon density of states from given force constants (24 atoms): 2 s on 4 vCPUs (Intel Xeon).", "phonopy, phonon dispersion from given force constants (24 atoms): 2 s on 4 vCPUs (Intel Xeon).", "Together these used 81 vCPU-hours."]}}